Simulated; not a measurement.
{"film": "amorphous In–Ga–Sn oxide (In:Ga:Sn = 4:1:1)", "defect": "an oxygen vacancy", "series": "Oxygen vacancies in amorphous In–Ga–Sn oxide (In:Ga:Sn = 4:1:1), from site to site", "method": "Plane-wave PAW DFT in our DFT code, at the one k-point (¼, ¼, ¼) and at the film's own fixed lattice. r²SCAN found the structures, with the middle of a smooth cutoff at 330 eV in the searches and then at 540 eV. HSE06, DD-PBE0 and HISS are single points at those structures, at 510 eV. DD-PBE0 has 1/ε∞ = 0.254 of exact exchange, by the film's calculated ε∞, and HISS is a double range-separated hybrid. An even number of electrons was relaxed without spin, and then tested for a lower magnetic state in r²SCAN, but in the hybrids only at saddles with a narrow gap. \"HSE06, relaxed\" is no single point, but has each structure converged again in HSE06. At each charge DFT relaxed starting structures about the site, and for a full shell that stayed there a learned potential proposed more. The lowest form at the site was taken, which needn't be the lowest in the cell. Where hops were searched, it then settled, step by step, into any lower minimum that it reaches with its electrons kept, either over less than 0.2 eV or, if that minimum is no hop away, by a way no higher than its lowest hop. Values are for the settled form unless they say otherwise. A vacancy lies at that O site of the perfect film which is left over when all O are matched to those by the least movement, so it can move while trapped electrons stay on some of the same metals. An ionised one often settles at another site, and its main level then includes that move. Annealing, which wasn't done, would let an ionised one find lower sites and the glass close up further about it, and so raise its levels. Where no other start held two electrons, some moved metals or an O by 1 to 3 Å to make room for them, and how fast such a form arises is unknown. A formation energy has the Fermi level at the conduction edge, counts O from ½O₂ and H from ½H₂ at rest, and has Kumagai and Oba's correction for a charge's images. A level (q/q′) is the Fermi level at which those charges tie. Levels are counted from the same method's conduction edge in the perfect cell, with its atoms at rest, so a negative one is in the gap and a positive one in the band. That edge is at Γ, from a 2×2×2 mesh. Electrons that spread over more than a quarter of the atoms are the band's, and give no value. Atoms' shares and charges, lengths and harmonic wavenumbers are r²SCAN's. A free energy adds the ideal gas and three modes for each atom that comes or goes, and no other change in the film's vibrations or edges. To see whether the glass itself had relaxed, each full shell's form was undone, with any missing O put back in the best of up to 25 holes. A form one hop away wasn't, and may include such a gain. It's the end of one of the lowest few hops, and others may end lower. A metal counts as bonded to O and to H within 2.65 and 2.45 Å for In, 2.35 and 2.2 Å for Ga and 2.6 and 2.35 Å for Sn. A bond to O is broken or made if it passes that by 0.15 Å on both sides. Coordinates are in Å from the O, the vacant site, the H or the middle of two H.", "film's_making": "The film is modelled by 6 cubic and periodic cells of 155 atoms, with no surface and no hydrogen of their own. They're fully oxidised (In at +3, Ga at +3, Sn at +4), so no cation dopes them, and they have no carriers. A learned potential cooled each from a melt, at 30 K/ps from 1,900 to 700 K, at no pressure. Its cations began mixed at random, and cells so small can't show whether they would separate. r²SCAN relaxed the cells to zero pressure, though a cube keeps a shear stress, mostly of 1 to 2 GPa, and aged them: it put a vacancy (neutral, and +2) or a proton at each O, or a hydride beside each metal atom, relaxed, undid that and relaxed again, and kept forms that were over 0.04 eV lower with no O–O or metal–metal bond. A wider search can still find lower ones. A sputtered or ALD film isn't made so, and its structure may differ.", "known_errors": "A random sample of defects was repeated, across some tens of amorphous oxides of In or Sn with various other cations. At the same structures, 34 r²SCAN levels differed in VASP by 0.03 eV, and 70 formation energies by 0.05 (root mean squares; 2 and 4% of the gap). From each method's conduction edge, 136 levels lay on average 0.53 eV higher in r²SCAN than in the RPA with G₀W₀'s edge, and 0.38 higher in HSE06 (20 and 14% of G₀W₀'s gap). DD-PBE0's and HISS's differed from the RPA's by 2 and 4% of it (root mean squares), though their gaps are 19 and 23% wider. None of those was a one-electron level, or that of a hydroxyl's own search. The following tests are of the same methods in amorphous In–Ga–Zn oxides, and not in this film. At 34 sites r²SCAN's search was repeated with twice the effort and another seed. Of their 60 forms, 49 kept their energy within 0.05 eV. Seven came out lower, by up to 0.4 eV (about 30% of r²SCAN's gap), and four higher, by up to 0.75. Forms in five compositions were relaxed again in cells eight times as large, in r²SCAN at the lower cutoff and with no new search. Some bare vacancies then gave their electrons to the band, and fell by 0.4 to 1.5 eV (30% of r²SCAN's gap or more), so the small cell can hold forms that a film wouldn't. They were all three neutral ones whose filled level lay within 0.3 eV of the conduction edge, three of 13 from there to 0.7, and seven of nine at +1 within 0.6, but none of 13 deeper forms. With electrons kept at the defect, 39 levels moved by 0.05 eV (root mean square; 4% of that gap), and 81 formation energies by 0.06, but 20 others, in which more than five atoms move over 0.5 Å, by 0.18 (15%). Where the ionised vacancy barely stays at its site, how far it settles depends on the search. ", "lab_check": "Nothing that this method gives for defects in this film has been checked against measurements. Against six measured amorphous oxides with Sn or Mg, HSE06's gaps were on average 31% too narrow, and HISS's and DD-PBE0's 12 and 15% off (root mean squares). What follows is of the same method in oxides of In, Ga and Zn alone. We found no measured thermodynamic level or formation energy of this defect in an amorphous film, so those and their trends with composition are unchecked. In crystalline ZnO, each method makes the vacancy deep, with no stable +1 charge, as is observed. Its filled level's depth there was 32% (1.0 eV) less than its absorption peak's energy in HSE06, which misses our bar of 0.8 eV, and 9 to 11% less in DD-PBE0 and HISS. With no bar set, 53 neutral vacancies' filled levels in amorphous InGaZnO₄ were compared with the mean optical depths of states in two sorts of transistor, which were put down to vacancies only by comparison with DFT. On average HSE06's were 17 and 31% too shallow, DD-PBE0's 36 and 13% too deep, and HISS's within 15%. HSE06's gap of amorphous InGaZnO₄ is 21% under measured ones, and DD-PBE0's and HISS's are 8 to 9% over.", "cell": {"atoms": "In40 Ga10 Sn10 O95", "side_Å": 12.66, "film's_density_g/cm³": 6.61}, "site": "cell 5, site 91 (In2Sn2), an O that was chosen at random, apart from its cell's others", "that_O_in_the_perfect_film": {"its_metals_(and_how_many_O_each_has)": "In at 2.06 Å (5 O), Sn at 2.11 Å (6 O), In at 2.20 Å (7 O), Sn at 2.58 Å (6 O)", "electron's_potential_energy_over_the_mean_at_O_eV": -0.25, "atoms_within_3.5_Å_xyz": "O 0.00 0.00 0.00; In -0.45 -1.54 1.29; Sn 2.01 0.59 0.25; In 0.32 -1.05 -1.91; Sn -0.89 2.07 1.26; O 1.13 2.35 0.64; O -1.02 0.48 2.48; O -0.61 0.88 -2.55; O 2.07 0.40 -1.89; O 2.52 -1.36 0.15; O 0.20 -2.93 -0.18; O 2.04 0.15 2.32; O -1.17 2.85 -0.63; O -1.34 -2.29 -2.26; Ga 1.05 1.57 -2.95"}, "cell's_gap_eV": {"r²SCAN": 1.15, "HSE06": 2.18, "DD-PBE0": 2.91, "HISS": 3.16, "HSE06, relaxed": 2.27}, "calculated_static_permittivity_in_the_correction": 15.8, "notes": ["At charge 0, in r²SCAN, the highest filled level lies over the conduction edge or within 0.3 eV of it, so in a larger cell the band may take its electrons."], "note_on_the_runs": "A run of rough relaxations has up to four, with the time of all and the steps of the longest.", "run_times": ["rough r²SCAN relaxations of a search, in our DFT code, 42 runs (154 to 155 atoms): 56 to 3,061 s each on 4 vCPUs (AMD EPYC, Intel Xeon).", "relaxations with a learned potential, and not DFT, 2 runs (154 atoms): 6 s each on one shared H100.", "r²SCAN relaxation and single point, in our DFT code, 5 runs (154 to 155 atoms): 174 to 660 s each on 8 vCPUs (AMD EPYC, Intel Xeon).", "single points in HSE06, DD-PBE0, HISS, with the search for lower states, in our DFT code, 4 runs (154 to 155 atoms): 50 to 62 s each on one H100.", "HSE06 relaxation and single point, in our DFT code, 4 runs (154 to 155 atoms): 22 to 38 s each on one H100.", "the molecule O₂ in each method, in our DFT code (2 atoms): 59 s on one H200.", "r²SCAN force constants by finite differences, in our DFT code (155 atoms): 369 s on 8 vCPUs (AMD EPYC).", "single points in r²SCAN, HSE06, DD-PBE0, HISS, with the search for lower states, in our DFT code (155 atoms): 115 s on one H100.", "single points in HSE06, with the search for lower states, in our DFT code (155 atoms): 51 s on one H100."]}